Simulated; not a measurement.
{"formula": "Pb2Mn(HF2)F8", "space_group": "P-1", "property": "relaxed structure and formation energy", "method": {"name": "r²SCAN+U (U = 1.7 eV on Mn)", "program": "dft", "known_error": "On oxides and halides with a U in our tests, it missed measured formation enthalpies by 0.03 eV per atom and volumes by 1% on average. Its competing phases and elements may have used any of our builds. Put on one zero, their energies agreed within 0.13 meV per atom in nine of ten, but about one magnetic run in fifty ended in another state."}, "notes": ["DFT took every step of the relaxation. No distortion of lower symmetry was looked for, except any that an order of spins or orbitals brings, so the crystal may be unstable against one.", "The values with spin–orbit coupling rest on a further run, with no atom moved and the spins started along c. All the others leave it out. In our tests on four compounds of Pb, formation energies lay 0.12 eV per atom below measured enthalpies on average without the coupling, and 0.03 below with it.", "The hull is built from a list of measured and predicted phases of these elements, in the same method. Most of those were relaxed by a learned potential and then loosely by DFT, which in a few left the potential's cell as it was.", "The energies of the metals with a U, and of O₂, F₂ and Cl₂, each have a shift that is fitted to measured formation enthalpies.", "In our tests on fluorides of Cr and Co, the method favoured the metal's higher valence by about 0.2 eV per metal atom, which bears on the energy above the hull.", "A label such as F1 counts that element's sites, in the structure's order.", "Our list of phases has no other structure of this formula, so none was compared.", "Its gap is called direct or indirect in the zone of the magnetic cell, which is twice as large as the crystal's primitive cell and folds its bands.", "In our tests on five chlorides and bromides, the gap in r²SCAN with a U was up to 1.5 eV too narrow. We have tested no fluoride, whose gap may be several eV too narrow.", "r²SCAN+U can choose the wrong magnetic order, or give one to a crystal that really has none."], "caution": "Some of these results are doubtful; see the notes after them.", "structure": {"cell": {"a": 4.532, "b": 4.704, "c": 8.431, "alpha": 87.79, "beta": 75.75, "gamma": 85.45}, "sites": [["Pb", "2i", 0.3523, 0.4989, 0.2924], ["Mn", "1a", 0, 0, 0], ["H", "1f", 0.5, 0, 0.5], ["F", "2i", 0.0754, 0.1433, 0.1803], ["F", "2i", 0.1857, 0.2789, 0.8697], ["F", "2i", 0.2211, 0.5132, 0.578], ["F", "2i", 0.3485, 0.7688, 0.9689], ["F", "2i", 0.4031, 0.0179, 0.3878]], "relaxed_in": "r²SCAN+U (U = 1.7 eV on Mn)", "before_relaxation": {"source": "a calculated one from the Open Quantum Materials Database", "space_group": "P-1", "cell": {"a": 4.394, "b": 4.538, "c": 8.434, "alpha": 85.75, "beta": 75.28, "gamma": 81.14}, "sites": [["Pb", "2i", 0.3211, 0.5395, 0.292], ["Mn", "1a", 0, 0, 0], ["H", "1f", 0.5, 0, 0.5], ["F", "2i", 0.0609, 0.1031, 0.1905], ["F", "2i", 0.1583, 0.3145, 0.8823], ["F", "2i", 0.2158, 0.5155, 0.5818], ["F", "2i", 0.3828, 0.7711, 0.9598], ["F", "2i", 0.3934, 0.0246, 0.3895]]}}, "values": {"formation_energy_eV_per_atom": -2.309, "energy_above_hull_meV_per_atom": 86, "band_gap_eV": 0.08, "gap_is_direct": false, "least_direct_gap_eV": 0.13, "density_g_per_cm3": 6.31, "volume_Å3_per_atom": 12.4, "magnetic_order": "antiferromagnetic", "kind_of_order_is_decided_in_this_method": true, "net_moment_μB_per_formula_unit": 0.0, "formation_energy_with_spin_orbit_eV_per_atom": -2.254, "band_gap_with_spin_orbit_eV": 0.07, "dimensions_of_bonding": 3, "is_polar": false, "nearest_neighbours_Å": {"H–F": 1.13, "Mn–F": 1.8, "Pb–F": 2.34}, "neighbours": {"Pb": "8 F at 2.34 to 2.64 Å [1 more F at 2.97 Å]", "Mn": "6 F (4 at 1.80 and 2 at 1.81 Å) [MnF₆ octahedron]", "H": "2 F at 1.13 Å (180° apart)", "F1, F2 and F4": "1 Mn at 1.80 to 1.81 Å and 1 Pb at 2.48 to 2.60 Å (Mn–F–Pb 129 to 152°)", "F3": "3 Pb (1 at 2.34, 1 at 2.44 and 1 at 2.56 Å)", "F5": "1 H at 1.13 Å and 2 Pb at 2.38 and 2.64 Å (Pb–F–Pb 139°)"}, "shortest_distances_of_other_pairs_Å": {"Pb–Mn": 3.88}, "lowest_mixture_of_other_formulas": [{"formula": "PbMnF6", "space_group": "R-3m", "share_of_atoms": 0.571, "formation_energy_eV_per_atom": -2.612, "structure_is_from": "our own calculations"}, {"formula": "PbF3", "space_group": "C2/m", "share_of_atoms": 0.286, "formation_energy_eV_per_atom": -2.327, "structure_is_from": "our own calculations"}, {"formula": "HF", "space_group": "Cmc2_1", "share_of_atoms": 0.143, "formation_energy_eV_per_atom": -1.657, "structure_is_from": "our own calculations"}], "energy_above_that_mixture_meV_per_atom": 86, "lower_form_from_a_second_start": {"space_group": "P-1", "cell": {"a": 4.556, "b": 5.379, "c": 8.816, "alpha": 84.66, "beta": 62.13, "gamma": 69.72}, "sites": [["Pb", "2i", 0.3318, 0.6399, 0.3254], ["Mn", "1a", 0, 0, 0], ["H", "1f", 0.5, 0, 0.5], ["F", "2i", 0.0453, -0.018, 0.1951], ["F", "2i", 0.2363, 0.232, 0.9203], ["F", "2i", 0.172, 0.4847, 0.6224], ["F", "2i", 0.4079, 0.7205, 0.8948], ["F", "2i", 0.3014, 0.0368, 0.4492]]}}, "notes_on_the_results": {"notes": ["Through its 8 F, Pb shares edges with 2 Pb, and corners with 4 Pb and 3 Mn. Through its 6 F, Mn shares corners with 6 Pb.", "Started from a learned potential's guess instead, DFT relaxes the crystal into another form, with space group P-1 and 12.75 Å³ per atom, which is 11 meV per atom lower, and which the energy above the hull doesn't count. That form is antiferromagnetic, with moments of up to 2.52 μB within atomic spheres.", "Neighbours in that form: Pb has 8 F at 2.37 to 2.67 Å. Mn has 6 F (4 at 1.81 and 2 at 1.82 Å) [MnF₆ octahedron]. H has 2 F at 1.14 Å (180° apart). F1, F2 and F4 have 1 Mn at 1.81 to 1.82 Å and 1 Pb at 2.39 to 2.43 Å (Mn–F–Pb 135 to 146°). F3 has 3 Pb (1 at 2.37, 1 at 2.44 and 1 at 2.51 Å). F5 has 1 H at 1.14 Å and 2 Pb at 2.42 and 2.67 Å (Pb–F–Pb 118°). The shortest Pb–Pb distance is 3.80 Å and Pb–Mn 3.91 Å.", "The other values and the later notes are of the crystal, and not of that form.", "The formation energy is relative to fcc Pb, Mn's fitted energy, H₂ molecules and F₂'s fitted energy.", "Occupations of the d shells' natural orbitals, out of 1 for each spin, with U = 1.7 eV on Mn: Mn, majority 0.99 × 2, 0.98, 0.41 × 2 and minority 0.29 × 2, 0.13 × 3.", "The electrons with a U may settle in several states, and this is the lowest that a search found in this cell.", "Spin–orbit coupling changes the gap by at most a third, and on average narrows the direct gaps by under a third of the least one, so the bands are taken not to be inverted by it."]}, "run_times": {"relaxation_and_ground_state": ["The learned potential PET-OMat, first guess at the structure, which DFT may not use (14 atoms): 11 s on 4 vCPUs (Intel Xeon).", "r²SCAN+U single point, 70 runs (spin-polarised): from 7 s (14 atoms, 60 k-points) to 70 s (14 atoms, 550 k-points) on 16 vCPUs, summing to 18 min.", "r²SCAN+U single point, 2 runs (14 atoms, light settings): 16 s (108 k-points) and 21 s (120 k-points) on 4 vCPUs (Intel Xeon).", "r²SCAN+U search for the lowest filling of the orbitals, 4 runs (spin-polarised, light settings): from 21 s (14 atoms, 18 k-points) to 30 s (28 atoms, 12 k-points) on 4 vCPUs (Intel Xeon), summing to 1.7 min.", "r²SCAN+U relaxation, 7 runs (spin-polarised): from 16 s (14 atoms, 90 k-points, 2 steps) to 2.7 min (14 atoms, 224 k-points, 14 steps) on 16 vCPUs (Intel Xeon), summing to 9.4 min.", "r²SCAN+U single point with band energies, 4 runs (28 atoms, spin-polarised): from 32 s (48 k-points, bands at 14 k-points) to 2.4 min (264 k-points, bands at 216 k-points) on 16 vCPUs (Intel Xeon), summing to 5.7 min.", "r²SCAN+U+SOC single point with band energies, 2 runs (28 atoms, 48 k-points): 2.5 min (bands at 14 k-points) and 3.5 min (with a search for the band edges over many further k-points) on 16 vCPUs (Intel Xeon).", "Together these used 11 vCPU-hours."]}}